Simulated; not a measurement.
{"formula": "BiTiRuO6", "space_group": "P312", "property": "Bader charges", "method": {"name": "r²SCAN, with Bader's analysis of the density", "program": "our DFT code", "known_error": "In our tests on over 100 crystals, our DFT code's and VASP's mean charges of an element differed by 0.01 e in the median, and by about 0.3 e at most, in perchlorates, where our DFT code's match a calculation with all the electrons."}, "notes": ["A Bader charge is not an oxidation state: in a salt it's usually smaller, and in an alloy it also counts how the atoms share the space.", "Our own script averages the atoms' charges, and gives any maximum of the density on a bond between two like atoms of a non-metal or metalloid to those atoms.", "The values leave out spin–orbit coupling.", "The remaining notes are on the crystal's structure and ground state.", "The ground state's two gaps alone don't show whether spin–orbit coupling has inverted the bands.", "With spin–orbit coupling a gap in r²SCAN is usually too narrow, unless the bands are inverted, so it needn't be nearer the real one than the gap without.", "The magnetic orders were compared without spin–orbit coupling, which is strong on Ru, and can change which is lowest.", "r²SCAN can choose the wrong magnetic order, or give one to a crystal that really has none."], "caution": "The crystal's structure or ground state is in some doubt; see the notes after the results.", "values": {"mean_charges_e": {"Bi": 2.13, "Ti": 2.34, "Ru": 2.13, "O": -1.1}, "mean_basin_volumes_Å3": {"Bi": 17.5, "Ti": 6.8, "Ru": 9.9, "O": 13.3}}, "structure": {"cell": {"a": 5.147, "c": 4.957}, "sites": [["Bi", "1a", 0, 0, 0], ["Ti", "1d", "1/3", "2/3", 0.5], ["Ru", "1f", "2/3", "1/3", 0.5], ["O", "6l", 0.3692, 0.0012, 0.2837]], "relaxed_in": "r²SCAN", "starting_structure": "a calculated one, made by putting other elements into a structure from the Materials Project or the Crystallography Open Database and relaxing it with the learned potential PET-OMat"}, "ground_state": {"method": "r²SCAN", "program": "our DFT code", "energy_above_hull_meV_per_atom": 0, "magnetic_order": "antiferromagnetic"}, "notes_on_the_results": {"notes": ["The remaining notes are on the crystal's structure and ground state.", "Without a U, the gap in r²SCAN of a compound with moments on an open d shell can be several times too narrow."]}, "run_times": {"this_property": ["Our DFT code, r²SCAN single point with Bader charges (18 atoms, 180 k-points, spin-polarised): 25 s on 16 vCPUs (AMD EPYC)."]}}